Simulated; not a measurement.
{"formula": "Ag2CdGeTe4", "space_group": "I-4", "property": "surface energy and band edges", "of": {"face": "(1 1 0)", "terminations": ["AgGeTe2, with Te at 2.15 Å beneath it as cut", "Te, with AgCd at 0.11 Å beneath it as cut"]}, "method": {"name": "r²SCAN+rVV10 on a slab, with HSE06 for the band edges that are marked so", "program": "dft", "known_error": "We haven't tested such a face's values against measurement."}, "notes": ["The surface stress is rough: in our test on one face of a metal, it went from 0.8 to 1.9 N/m with the mesh and the thickness.", "The cut breaks 3.6 Ag–Te (2.75 to 2.80 Å), 1.8 Cd–Te (2.81 Å) and 1.8 Ge–Te (2.61 Å) bonds per nm², for the two new faces together.", "The slab's two sides differ, so its energy and stress are their means, and any pair of numbers is in the order of the terminations.", "The slab is bare and stoichiometric. A learned potential (PET-OMat) chose its cut and starting positions, from which r²SCAN+rVV10 relaxed it, with its middle held. A reconstruction may have been missed.", "The remaining notes are on the crystal's structure and ground state.", "The ground state's two gaps alone don't show whether spin–orbit coupling has inverted the bands.", "r²SCAN+rVV10 puts Cu's and Ag's filled d levels too high, so such a compound's gap is typically 0.6 to 1.1 eV too narrow, and can close.", "With spin–orbit coupling a gap in r²SCAN+rVV10 is usually too narrow, unless the bands are inverted, so it needn't be nearer the real one than the gap without."], "caution": "Some of these results are doubtful; see the notes after them.", "structure": {"cell": {"a": 6.387, "c": 12.422}, "sites": [["Ag", "2a", 0, 0, 0], ["Ag", "2c", 0, 0.5, 0.25], ["Cd", "2b", 0, 0, 0.5], ["Ge", "2d", 0, 0.5, 0.75], ["Te", "8g", 0.2334, 0.2579, 0.8699]], "relaxed_in": "r²SCAN+rVV10", "starting_structure": "a calculated one, made by putting other elements into a structure from the Materials Project or the Crystallography Open Database and relaxing it with the learned potential PET-OMat", "slab": {"atoms": 40, "thickness_A": 22.6, "surface_cell": {"a": 7.68, "b": 7.68, "gamma": 108.0}}}, "values": {"mean_surface_energy_J_per_m2": 0.44, "ionisation_energy_eV": null, "electron_affinity_eV": null, "mean_tensile_surface_stress_averaged_over_directions_N_per_m": 0.7, "outer_atoms_move_out_from_slab_middle_A": [{"Te": {"least": 0.11, "greatest": 0.45}, "Ag": -0.67, "Ge": -0.96}, {"Te": 0.43}]}, "ground_state": {"method": "r²SCAN+rVV10", "program": "dft", "energy_above_hull_meV_per_atom": 6, "magnetic_order": "none"}, "notes_on_the_results": {"notes": ["Once relaxed, the slab seems to have an electric field inside, which tilts its levels from one face to the other. So its levels are unreliable, and aren't given as values.", "Relaxing forms new Ag–Ge bonds of 2.87 Å.", "It moves Ge atoms by up to 1.2 Å, so the values are of a face that has rearranged, and may no longer end as it was cut.", "The slab has no gap, because its faces have states of their own or charge passes between them. Moments or a larger reconstruction could open a gap and lower the energy.", "The values leave out spin–orbit coupling, which takes the crystal's gap from 0.36 to 0.17 eV, and can move both band edges. If it inverts the bands, the real face may have states that cross the gap.", "Another cut of this face, which the learned potential puts about as low or lower, wasn't calculated to the end or failed a check."]}, "run_times": {"this_property": ["The learned potential PET-OMat, first guess at the structure, which DFT may not use (8 atoms): 11 s on 4 vCPUs (AMD EPYC).", "The learned potential PET-OMat, screening and relaxations of candidate slabs, 5 runs (at most 128 atoms): from 67 s (1 face) to 6.1 min (14 faces) on 16 vCPUs, summing to 13 min.", "r²SCAN+rVV10 single point, 37 runs: from 15 s (24 atoms, 6 k-points, cell with vacuum) to 6.6 min (80 atoms, 25 k-points, cell with vacuum) on 16 vCPUs (AMD EPYC), summing to 65 min.", "r²SCAN+rVV10 single point, 9 runs: from 22 s (8 atoms, 120 k-points) to 9.4 min (16 atoms, 432 k-points) on 4 vCPUs, summing to 27 min.", "r²SCAN+rVV10 relaxation in a fixed cell, 9 runs (cell with vacuum): from 45 s (24 atoms, 9 k-points, 6 steps) to 4.3 min (80 atoms, 6 k-points, 8 steps) on 16 vCPUs (AMD EPYC), summing to 16 min.", "HSE06 single point with band energies (8 atoms, 75 k-points, bands at 1 k-point): 27 s on 16 vCPUs (AMD EPYC).", "HSE06 single point (8 atoms, 75 k-points): 47 s on 16 vCPUs (AMD EPYC).", "r²SCAN+rVV10 single point with band energies (8 atoms, 75 k-points, bands at 1 k-point): 12 s on 4 vCPUs (AMD EPYC).", "r²SCAN+rVV10 single point with band energies, 3 runs (cell with vacuum): from 1.7 min (40 atoms, 15 k-points, bands at 17 k-points) to 5.0 min (80 atoms, 12 k-points, bands at 12 k-points) on 16 vCPUs (AMD EPYC), summing to 8.5 min.", "HSE06 single point, 3 runs (24 atoms, cell with vacuum): from 1.7 min (6 k-points) to 2.5 min (9 k-points) on 16 vCPUs (AMD EPYC), summing to 6.1 min.", "Together these used 31 vCPU-hours.", "These runs were for 10 cuts of its faces together."]}}